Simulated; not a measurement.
{"formula": "NaTi4O8", "space_group": "P-1", "property": "refractive index and optical absorption", "method": {"name": "r²SCAN+U by independent particles, moved to HSE06's gap, without excitons, local fields, phonons or spin–orbit coupling", "program": "dft", "known_error": "We have no test on magnets, and in our tests on 54 other crystals with direct gaps over 1.2 eV, it missed the refractive index measured below the gap by 3% on average."}, "notes": ["HSE06 can hold up moments and open a false gap in a compound that is really a metal, as many with one d electron or a mixed valence are.", "The onsets share the error of HSE06's gap. In our tests on seven magnetic oxides of Ti or V, HSE06's gap was 0.9 to 2.2 eV wider than the measured one.", "Coordinates of k are in the reciprocal axes of the conventional cell.", "The remaining notes are on the crystal's structure and ground state.", "r²SCAN+U can choose the wrong magnetic order, or give one to a crystal that really has none.", "A U can give moments to a compound with one d electron that really has none, as it does the metal SrVO₃, and VO₂, whose ions really pair.", "With a U, an order of the d orbitals can distort a crystal far more than it really does."], "caution": "Some of these results are doubtful; see the notes after them.", "values": {"refractive_index_at_long_wavelengths": 2.52, "electronic_permittivity": 6.34, "refractive_index_at_589_nm": 1.99, "refractive_index_at_589_nm_by_polarisation": {"at 22° from b": 1.84, "at 10° from c": 1.97, "nearly perpendicular to the bc plane": 2.24}, "birefringence_at_long_wavelengths": 0.302, "birefringence_at_589_nm": 0.405, "abbe_number": null, "onset_of_direct_absorption_at_1_per_μm_eV": 1.07, "onset_above_band_gap_eV": 0.03, "onset_of_direct_absorption_at_10_per_μm_eV": 1.19, "direct_absorption_at_589_nm_per_μm": 9.9, "efficiency_of_an_ideal_solar_cell_0.5_μm_thick_by_direct_absorption_percent": 30.2}, "structure": {"cell": {"a": 6.477, "b": 8.444, "c": 11.439, "alpha": 100.64, "beta": 99.04, "gamma": 102.16}, "sites": [["Na", "1a", 0, 0, 0], ["Na", "1g", 0, 0.5, 0.5], ["Na", "2i", 0.0024, 0.2511, 0.7518], ["Ti", "2i", 0.2882, 0.8784, 0.5274], ["Ti", "2i", 0.2887, 0.6328, 0.7773], ["Ti", "2i", 0.2913, 0.1277, 0.2782], ["Ti", "2i", 0.2931, 0.3813, 0.0295], ["Ti", "2i", 0.2973, 0.7452, 0.0465], ["Ti", "2i", 0.2988, 0.4979, 0.2967], ["Ti", "2i", 0.3034, 0.9994, 0.8001], ["Ti", "2i", 0.3039, 0.2509, 0.5499], ["O", "2i", 0.0014, 0.718, 0.0313], ["O", "2i", 0.0032, 0.4695, 0.2834], ["O", "2i", 0.0071, 0.7837, 0.4705], ["O", "2i", 0.0085, 0.0363, 0.2236], ["O", "2i", 0.2855, 0.0807, 0.6456], ["O", "2i", 0.2902, 0.3287, 0.4002], ["O", "2i", 0.2929, 0.842, 0.9029], ["O", "2i", 0.297, 0.5896, 0.156], ["O", "2i", 0.3472, 0.0435, 0.4272], ["O", "2i", 0.3484, 0.8006, 0.6732], ["O", "2i", 0.3507, 0.2946, 0.1839], ["O", "2i", 0.3569, 0.5571, 0.9329], ["O", "2i", 0.3617, 0.1943, 0.9131], ["O", "2i", 0.3644, 0.4447, 0.6649], ["O", "2i", 0.369, 0.6992, 0.4202], ["O", "2i", 0.3689, 0.9499, 0.1712]], "relaxed_in": "r²SCAN+U (U = 1.4 eV on Ti)", "starting_structure": "a guess, made by putting other elements into another crystal's structure, and relaxing or resizing it with learned potentials"}, "ground_state": {"method": "r²SCAN+U", "program": "dft", "energy_above_hull_meV_per_atom": 0, "magnetic_order": "ferromagnetic"}, "notes_on_the_results": {"notes": ["Every transition is moved up by 0.61 eV, which makes the least direct gap 1.06 eV, as in HSE06. That is also its band gap, to within 0.02 eV.", "The transition across r²SCAN+U's least direct gap, at a point near k = (0.32, −0.01, 0.03), is forbidden or nearly so: its Kane energy 2|p|²/m is under 0.01 eV. No transition at that point up to 3.0 eV higher has a mean Kane energy of 1 eV.", "The polarisations' onsets lie close together: their spread, from where one reaches 1 per μm to where all do, is 0.06 eV.", "Up to 8 eV, the mean ε₂, smoothed by 0.1 eV, has peaks of 4.0 at 1.3 eV and 8.0 at 5.6 eV.", "Light of 589 nm lies above the direct gap, so the index there is the real part of a complex one, which we haven't tested and which can change fast with the wavelength. The mean index doesn't rise from 656 nm to 486, where it is 2.05 and 2.02, so it has no Abbe number.", "Sunlight (AM1.5G) offers 46.1 mA/cm² above the band gap of 1.04 eV, of which a film 500 nm thick on a mirror, with no reflection at its front, absorbs 43.9. With only the radiative loss of a perfect absorber with that gap, a film's efficiency would be 30.2%. That is as uncertain as the absorption near the edge.", "The shift exceeds the gap that it corrects, so the strength of the absorption near the edge is uncertain. Where that absorption is strong, the index is uncertain too, even at long wavelengths. In a magnet one shift for all transitions is crude, and those within an ion's own shell, which colour many such crystals, are missing.", "The remaining notes are on the crystal's structure and ground state.", "The crystal's relaxation began in space group C2/m with 13 atoms in the primitive cell, and didn't keep that symmetry."]}, "run_times": {"this_property": ["HSE06 single point with band energies (52 atoms, 18 k-points, bands at 10 k-points, spin-polarised): 3.8 min on 32 vCPUs (Intel Xeon).", "r²SCAN+U single point with independent-particle optics (52 atoms, 160 k-points, 428 bands, k·p interpolation between the k-points, spin-polarised): 12 min on 16 vCPUs (Intel Xeon).", "r²SCAN+U single point with independent-particle optics (52 atoms, 160 k-points, 1 k-point for the optics, 138 empty bands, spin-polarised): 12 min on 32 vCPUs (Intel Xeon).", "Together these used 12 vCPU-hours."]}}